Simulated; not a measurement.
{"formula": "KSrCoH6", "space_group": "F-43m", "property": "point defect", "of": {"defect": "K on Sr's site"}, "method": {"name": "r²SCAN supercell at one k-point, searched from several starting structures in PBEsol, corrected for its size, and set against HSE06's band edges", "program": "VASP 6.6.1, with our DFT code for the band edges and the permittivity, and pydefect 0.10.1 for the correction"}, "notes": ["This K has no valence electron left to give once the defect's charge is −1, so at +1 the further holes are on the host's atoms. Only the nearest neighbours are listed, so longer bonds may be left out.", "The remaining notes are on the crystal's structure and ground state.", "The gap in r²SCAN is typically 20 to 30% too narrow, by our tests."], "caution": "Some of these results are doubtful; see the notes after them.", "structure": {"cell": {"a": 7.536}, "sites": [["K", "4a", 0, 0, 0], ["Sr", "4b", 0.5, 0.5, 0.5], ["Co", "4c", 0.25, 0.25, 0.25], ["H", "24g", 0.0448, 0.25, 0.25]], "relaxed_in": "r²SCAN", "starting_structure": "a calculated one, made by putting other elements into a structure from the Materials Project or the Crystallography Open Database and relaxing it with the learned potential PET-OMat"}, "values": {"stable_charges": null, "transition_levels": null, "formation_energy_with_fermi_level_at_valence_band_top_eV": null, "formation_energy_with_fermi_level_in_mid_gap_eV": null}, "ground_state": {"method": "r²SCAN", "program": "our DFT code", "energy_above_hull_meV_per_atom": 0, "magnetic_order": "none"}, "notes_on_the_results": {"notes": ["Charges from +3 to −1 were calculated, in a supercell of 72 atoms whose images lie 10.7 Å apart. There, at one mean-value k-point, away from Γ, VASP relaxed 17 defect structures with PBEsol, and then, with r²SCAN, the best at each charge that the defect held. A relaxation stops, often at its first step in the second functional, once it is predicted to gain under 4 meV more in the first or 8 meV in the second, and that gain is counted. One that runs out of steps may have up to 50 meV left. The size correction (after Kumagai and Oba) uses a static permittivity of 7.7.", "The band edges are HSE06's, by our DFT code, 4.4 eV apart. Aligned by the mean electrostatic potential, HSE06's valence-band top lies 1.50 eV below r²SCAN's, and its conduction-band bottom 0.50 eV above r²SCAN's, whose gap is 2.37 eV with the supercell's settings. Unless it is said below, a deep level stays put while those edges move, so its depth changes by that edge's shift.", "The defect's levels aren't settled, since at a charge of +3, +2 and +1 a run didn't finish or didn't settle.", "The study goes on without counting those runs of the defect, so none of the numbers below is settled. That leaves no calculated state at a charge of +3 and +2, though one there may be stable. It may lie far lower, so any formation energy below may be far too high, and any charge beyond those that were calculated is a guess. As the Fermi level rises through the gap, the defect's charge goes from +1 to 0, then −1. (+1/0) lies 1.02 eV above the valence-band top and 3.35 eV below the conduction-band bottom. (0/−1) lies 1.96 eV above the valence-band top and 2.42 eV below the conduction-band bottom. A missing state could only deepen the acceptor level.", "At a charge of −1, it has 12 H at 2.79 Å and 4 Co at 3.37 Å, where Sr had 12 H at 2.69 Å and 4 Co at 3.26 Å. At a charge of 0, with one unpaired electron and 92% of the atoms' spin on four Co, it has 12 H at 2.79 Å and 4 Co at 3.38 Å, where Sr had 12 H at 2.69 Å and 4 Co at 3.26 Å. At a charge of +1, it has 12 H at 2.55 to 3.07 Å and 4 Co at 3.27 to 3.40 Å, where Sr had 12 H at 2.69 Å and 4 Co at 3.26 Å, and lies 0.3 Å off the site, and one H atom has moved 1.9 Å off its site, and two H have formed a bond of 0.88 Å.", "Formation energy, not settled: 2.08 eV with the Fermi level in mid-gap (1.28 eV at the valence-band top and −0.11 eV at the conduction-band bottom), with chemical potentials, counted from the elements at 0 K, of −0.05 eV for K and −0.96 eV for Sr, in equilibrium with elemental Co, solid KH from the Materials Project and solid Sr₂CoH₆ (structure by analogy). By these energies the crystal can't form from H₂ at 1000 K and 1 bar (−0.71 eV for H), so the growth that needs the least of that gas is taken, whether or not it is the best. Where the energy is below zero, the defect would form until it had moved the Fermi level.", "At a charge of 0 the defect can capture an electron from the conduction-band bottom, which frees 2.42 eV. Its luminescence isn't settled, since its levels aren't, so these numbers are only for information. The atoms then move, by 1.5 amu^½ Å in mass-weighted distance, and give 0.46 eV to phonons, so the emission peaks at 1.96 eV. Of that relaxation, 0.35 eV is the correction for the cell's size, mostly for the ions' polarisation beyond it. The motion and its forces are only those within the cell. By the forces that set off that motion, the phonons' mean energy is 83 meV, and so the Huang–Rhys factor is 5.5. That makes the band 0.46 eV wide at half its height in the cold, and 0.48 eV at 300 K. The two states' parabolas cross 2.1 eV up, which is the classical barrier to capture without light. Any error in HSE06's gap passes into these energies.", "At a charge of +3, +2 and +1 at least one starting structure didn't settle, or rearranged the whole cell, and is left out. (+1/0) lies inside r²SCAN's own valence band, and is in the gap only if it really stays put while that edge moves to HSE06's."], "on_the_method": {"known_error": "This sort of defect wasn't checked systematically, but donors' levels deeper than 0.1 eV were 0.4 eV from measured ones on average, and anion vacancies' 0.6 eV; formation energies were 0.5 eV off for Schottky and Frenkel pairs, nearly all in halides, and a like calculation of neutral oxygen vacancies was 0.8 eV off."}}, "run_times": {"this_property": ["Our DFT code, r²SCAN single point (9 atoms, 5×5×5 k-mesh): 6 s on 4 vCPUs (Intel Xeon).", "Our DFT code, HSE06 single point with band energies (9 atoms, 5×5×5 k-mesh, bands at 2 k-points): 15 s on 16 vCPUs (Intel Xeon).", "Our DFT code, r²SCAN single point with band energies (9 atoms, 6×6×6 k-mesh, bands at 4 k-points): 9 s on 4 vCPUs (Intel Xeon).", "Our DFT code, r²SCAN DFPT Γ-point phonons, permittivity and Born charges with their ground state (9 atoms, 5×5×5 k-mesh, further k-points of its own for the field's response): 47 s on 4 vCPUs (Intel Xeon).", "pydefect, finite-size charge corrections, 15 runs: 2 to 3 s each on 4 vCPUs, summing to 32 s.", "Its runs, timed or not, include those on the perfect crystal, and any on an element, but not those behind its hull of competing phases."]}}